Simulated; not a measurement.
{"formula": "Ta8Nb2Au", "space_group": "C2/m", "property": "optical response and colour of a metal", "method": {"name": "r²SCAN", "program": "dft", "known_error": "In our tests on 21 metals, its reflectance near 633 nm missed the measured one by 4 percentage points in the median, but by 19 to 28 in copper, TiN and AuAl₂, and in an earlier test by 38 in VN."}, "notes": ["The spectrum is that of independent particles, without local fields or spin–orbit coupling. The free electrons' damping isn't calculated, but taken as 0.1 eV. The transitions between bands are smeared by 0.1 eV, and their lifetimes, which would smooth peaks and dips, are left out.", "A reflectance is a flat surface's at normal incidence, and the colour is that of its mirror reflection in daylight. They and ε are means over polarisations. The film is free-standing and has that mean ε, and the sunlight is AM1.5G. The sphere is far smaller than the wavelength, and a value for a range is a mean over photon energy.", "The lowest plasmon is taken as the first energy at which ε₁ rises through zero with an ε₂ under 2, or under 5 if that zero is sharp. The strongest peak of energy loss can lie far higher. Over 8 eV ε₁ often grazes zero, so the plasmon can be many eV wide, and another zero could have counted. Its energy hasn't been tested against measurement."], "values": {"unscreened_plasma_energy_of_free_electrons_eV": 4.64, "least_unscreened_plasma_energy_over_polarisations_eV": 3.72, "polarisation_of_plasmon_and_onset": "in the direction in which the crystal conducts best", "lowest_plasmon_eV": 20.99, "interband_onset_eV": null, "reflectance_percent": {"450 nm": 49, "550 nm": 57, "633 nm": 63, "650 nm": 64}, "permittivity_at_633_nm": {"ε1": -8.4, "ε2": 20}, "interband_ε2": {"0.5 eV": 131, "0.75 eV": 78, "1 eV": 53, "1.25 eV": 37, "1.5 eV": 27, "2 eV": 19, "3 eV": 15, "5 eV": 15}, "plasmonic_quality_−ε1/ε2_at_633_nm": 0.42, "colour_CIELAB": {"L*": 80, "a*": 2, "b*": 8, "C*": 8}, "sunlight_absorbed_by_an_opaque_piece_percent": 34, "daylight_through_a_10_nm_film_percent": 24, "width_of_hyperbolic_range_eV": 0.0, "absorption_of_a_small_sphere_in_water_um2_per_um3": {"400 to 700 nm": 15, "700 to 1350 nm": 3.7}, "mean_interband_ε2_from_800_to_2500_nm": 59}, "structure": {"cell": {"a": 16.692, "b": 3.342, "c": 7.315, "beta": 105.28}, "sites": [["Ta", "4i", 0.0908, 0, 0.4533], ["Ta", "4i", 0.1827, 0, 0.909], ["Ta", "4i", 0.3608, 0, 0.8178], ["Ta", "4i", 0.4549, 0, 0.2795], ["Nb", "4i", 0.2741, 0, 0.3649], ["Au", "2a", 0, 0, 0]], "relaxed_in": "r²SCAN", "starting_structure": "a calculated one from the Alexandria database"}, "ground_state": {"method": "r²SCAN", "program": "dft", "energy_above_hull_meV_per_atom": 15, "magnetic_order": "none"}, "notes_on_the_results": {"notes": ["The free electrons' plasma energy is 4.64 eV (5.6 along b, 4.4 at 5° from c and 3.7 nearly perpendicular to the bc plane). The plasmon is given for light polarised in the direction in which the crystal conducts best. That polarisation's ε₁ first rises through zero at 2.60 eV, but with an ε₂ of 16 that is too damped to count as a plasmon. The lowest zero that is sharp, or has little loss, is the plasmon at 20.99 eV.", "For light polarised in the direction in which the crystal conducts best, the ε₂ of the transitions between bands is already over 1 at 0.3 eV, the lowest energy that is looked at, so no onset is given. A clear window, in which it stays under 1 just above the plasmon, is looked for only where the plasmon lies under 5 eV.", "At 633 nm, depending on the polarisation, the reflectance runs from 60 to 66%, a contrast of 7 points by the unrounded values.", "The absorption of a small sphere of it in water has no strong, clear peak between 0.5 and 5 eV, but rises to 33 μm² per μm³ by 5 eV. The sphere's plasmon needs ε₁ near −3.5 and a small ε₂.", "From 2.93 eV to 3.45 eV, ε₁ is negative for one polarisation and positive for another, and that is the widest of several such stretches. But to count as hyperbolic it has to be larger in size than ε₂ in both, and no such range is 0.05 eV wide. Within that stretch it comes nearest at 3.32 eV, where ε is −0.40 + 15i along b and 1.7 + 15i at 5° from c."]}, "run_times": {"this_property": ["r²SCAN single point with independent-particle optics (11 atoms, 405 k-points, 185 bands, k·p interpolation between the k-points): 80 s on 16 vCPUs (AMD EPYC)."]}}